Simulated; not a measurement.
{"formula": "RbTlSiSeS2", "space_group": "C2/m", "property": "band gap", "method": {"name": "HSE06, without phonons or spin–orbit coupling, but for the values that name the coupling", "program": "dft", "known_error": "In our tests on 150 semiconductors to which it gave 1 to 4 eV, HSE06 missed the measured gap by 0.3 eV on average, and was up to about 1 eV too narrow in ionic ones."}, "notes": ["The change that spin–orbit coupling makes to the gap is from HSE06 made self-consistent with it.", "In our tests on 16 gaps under 4 eV, HSE06 with the coupling was 0.2 eV narrower than measured on average, and it can be 1 eV narrower in an ionic crystal.", "Coordinates of k are in the reciprocal axes of the conventional cell."], "structure": {"cell": {"a": 13.039, "b": 6.767, "c": 9.55, "beta": 125.17}, "sites": [["Rb", "4i", 0.2158, 0, 0.8345], ["Tl", "4i", 0.4018, 0, 0.6076], ["Si", "4i", 0.1127, 0, 0.1782], ["Se", "4i", 0.1068, 0, 0.4069], ["S", "4g", 0, 0.2387, 0], ["S", "4i", 0.2933, 0, 0.2364]], "relaxed_in": "r²SCAN+rVV10", "starting_structure": "a calculated one from the Open Quantum Materials Database"}, "values": {"band_gap_eV": 2.85, "gap_type": "indirect", "valence_top_at": "zone-boundary point k = (0.5, 0.5, 0)", "conduction_bottom_at": "zone-boundary point k = (0, 0, 0.5)", "least_direct_gap_eV": 3.15, "least_direct_gap_at": "zone-boundary point k = (0.5, 0.5, 0)", "band_gap_with_spin_orbit_eV": 2.78, "least_direct_gap_with_spin_orbit_eV": 2.97}, "ground_state": {"method": "r²SCAN+rVV10", "program": "dft", "energy_above_hull_meV_per_atom": 2, "band_gap_eV": 2.43, "band_gap_with_spin_orbit_eV": 2.36, "magnetic_order": "none"}, "run_times": {"this_property": ["HSE06 single point with band energies, 2 runs (12 atoms): 14 s (16 k-points, bands at 4 k-points) and 21 s (36 k-points, bands at 6 k-points) on 16 vCPUs (AMD EPYC).", "HSE06+SOC single point with band energies (12 atoms, 16 k-points, bands at 4 k-points): 56 s on 16 vCPUs (AMD EPYC).", "Together these used 24 vCPU-minutes."]}}